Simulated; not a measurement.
{"formula": "Hf3AuN", "space_group": "Cmcm", "property": "orbital make-up of the electronic states", "method": {"name": "r²SCAN, with Löwdin's projections of the states", "program": "our DFT code", "known_error": "In our tests on 61 crystals, our DFT code and VASP agreed within 0.05 eV on a centre and 1 point on a share nine times in ten, but another choice of orbitals often changes a share by 10 to 60% of itself, and typically moves a centre by 0.1 eV, or by 0.3 for an early metal's d and 0.7 for a metal's p."}, "notes": ["Our DFT code projects the states on free atoms' orbitals, made orthogonal by Löwdin's method, and our own script averages over energy, so counts and shares are approximate.", "A shell's centre is the mean energy of the middle 80% of its filled states, over all its element's atoms, and its marks are the means around their 10% and 90% points. Its count includes its share of the bonds, so a formally empty shell has one too.", "What a shell has below the lowest energy that is counted, as in the 2s bands of N, O and F, is left out, so its count can be short.", "Energies are from the Fermi level, and states are counted down to −12 eV. A shell may have gaps between its marks, so its centre is a mean and needn't be a level. Weight in a distant band can pull a mark far out, and the centre too.", "Densities of states are of both spins, and are converged to about 5%, except beside narrow peaks and in dips. Those at the Fermi level are averaged over about 0.1 eV, so beside a steep edge they take in its tail.", "The rest of the states lies in shells that aren't named, such as most elements' outer s, or in no orbital, as between the atoms. Most metals' empty p shells aren't projected on, so their neighbours' counts and shares take in part of that weight.", "These states are calculated without spin–orbit coupling, which would split Au 5d and Hf 5d."], "structure": {"cell": {"a": 3.327, "b": 11.367, "c": 8.905}, "sites": [["Hf", "4c", 0, 0.0455, 0.25], ["Hf", "8f", 0, 0.3728, 0.0471], ["Au", "4c", 0, 0.7504, 0.25], ["N", "4a", 0, 0, 0]], "relaxed_in": "r²SCAN", "starting_structure": "a calculated one from the Alexandria database"}, "values": {"filled_shells": {"Hf 5d": {"electrons_per_atom": 2.9, "centre_eV": -2.63, "lower_mark_eV": -6.3, "upper_mark_eV": -0.4}, "Au 5d": {"electrons_per_atom": 9.4, "centre_eV": -5.68, "lower_mark_eV": -6.3, "upper_mark_eV": -4.5}, "N 2p": {"electrons_per_atom": 4.1, "centre_eV": -5.4, "lower_mark_eV": -6.8, "upper_mark_eV": -3.6}}, "states_at_the_fermi_level_per_eV_per_atom": 0.53, "mean_states_per_eV_per_atom_in_ranges_from_the_fermi_level": {"−1.5 to 0 eV": 0.61, "−0.3 to 0 eV": 0.49, "0 to 0.3 eV": 0.51, "0 to 1.5 eV": 0.51}, "shares_at_the_fermi_level_percent": {"Hf 5d": 80, "Au 5d": 6, "N 2p": 2, "the rest": 12}, "states_at_the_fermi_level_per_eV_per_atom_of_its_element": {"Hf 5d": 0.71, "Au 5d": 0.15, "N 2p": 0.045}}, "ground_state": {"method": "r²SCAN", "program": "our DFT code", "energy_above_hull_meV_per_atom": 0, "magnetic_order": "none"}, "notes_on_the_results": {"notes": ["Within 1.5 eV of the Fermi level the density of states, per eV and atom and averaged over about 0.1 eV, is highest (0.83) at −1.00 eV. Within 1.5 eV of the Fermi level it is lowest (0.43) at +1.40 eV."]}, "run_times": {"this_property": ["Our DFT code, r²SCAN single point with density of states (10 atoms, 484 k-points, 3,528-point k-mesh for the density of states): 72 s on 16 vCPUs (AMD EPYC)."]}}